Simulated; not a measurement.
{"formula": "Ca11GaSb9", "space_group": "Iba2", "property": "Mössbauer parameters", "of": {"nucleus": "121Sb"}, "method": {"name": "r²SCAN+rVV10", "program": "dft", "known_error": "In our tests its isomer shifts missed 16 measured ones by 0.5 mm/s on average, and its quadrupole couplings missed 83 measured ones of various elements, three of them Sb's, by 10% in the median."}, "notes": ["The parameters are for atoms at rest. Velocities are for the γ ray of 37.13 keV. The coupling is eQVzz, for the ground level's tabulated quadrupole moment Q of −543 mb (Stone, IAEA, INDC(NDS)-0833, 2021). A site's number counts its element's sites in the structure's order.", "The isomer shift is against InSb, from the density at the nucleus by a straight line that is fitted to the measured shifts of 16 sites. In our tests that line put InSb itself at +0.47 mm/s, and not at zero. How well it ranks similar crystals hasn't been tested.", "Spin–orbit coupling is left out, which can move the gradients at and beside Sb. In our tests it moved some heavy elements' by next to nothing, and Bi's in Bi₂Se₃ by over half.", "Where the asymmetry is near 1, the signs and Vzz's axis say little.", "The remaining notes are on the crystal's structure and ground state.", "Without spin–orbit coupling, a narrow gap in r²SCAN+rVV10 of a compound of Sb, Te, Hg or Tl can be too wide as well as too narrow.", "With spin–orbit coupling a gap in r²SCAN+rVV10 is usually too narrow, so it needn't be nearer the real one than the gap without."], "caution": "The crystal's structure or ground state is in some doubt; see the notes after the results.", "values": {"sites": {"Sb1": {"isomer_shift_mm_per_s": 1.69, "quadrupole_coupling_mm_per_s": -4.55, "Vzz_1e21_V_per_m2": 10.4, "asymmetry": 0.02, "Vzz_axis": "at 80° to its shortest bond (to Ca)"}, "Sb2": {"isomer_shift_mm_per_s": 0.42, "quadrupole_coupling_mm_per_s": -14.39, "Vzz_1e21_V_per_m2": 32.8, "asymmetry": 0.63, "Vzz_axis": "towards a neighbouring Sb"}, "Sb3": {"isomer_shift_mm_per_s": 0.98, "quadrupole_coupling_mm_per_s": -6.95, "Vzz_1e21_V_per_m2": 15.9, "asymmetry": 0.43, "Vzz_axis": "towards a neighbouring Ga"}, "Sb4": {"isomer_shift_mm_per_s": 0.62, "quadrupole_coupling_mm_per_s": -12.53, "Vzz_1e21_V_per_m2": 28.6, "asymmetry": 0.28, "Vzz_axis": "towards a neighbouring Ga"}, "Sb5": {"isomer_shift_mm_per_s": 1.37, "quadrupole_coupling_mm_per_s": 3.47, "Vzz_1e21_V_per_m2": -7.91, "asymmetry": 0.95, "Vzz_axis": "at 15° to its shortest bond (to Ca)"}}, "mean_isomer_shift_mm_per_s": 0.94}, "structure": {"cell": {"a": 11.781, "b": 12.422, "c": 16.697}, "sites": [["Ca", "4a", 0, 0, 0], ["Ca", "8c", 0.0719, 0.2764, 0.0204], ["Ca", "8c", 0.0911, 0.2729, 0.3386], ["Ca", "8c", 0.1587, 0.1725, 0.6801], ["Ca", "8c", 0.1831, 0.4417, 0.8079], ["Ca", "8c", 0.183, 0.4474, 0.5517], ["Ga", "4a", 0, 0, 0.2846], ["Sb", "4b", 0, 0.5, 0.4284], ["Sb", "8c", 0.0356, 0.3905, 0.1822], ["Sb", "8c", 0.1307, 0.114, 0.177], ["Sb", "8c", 0.1445, 0.1367, 0.8674], ["Sb", "8c", 0.1773, 0.1784, 0.4978]], "relaxed_in": "r²SCAN+rVV10", "starting_structure": "a calculated one from the Materials Project"}, "ground_state": {"method": "r²SCAN+rVV10", "program": "dft", "energy_above_hull_meV_per_atom": 0, "magnetic_order": "none"}, "notes_on_the_results": {"notes": ["By Löwdin's projections, Sb2's valence shell holds 1.61 s and 3.93 p electrons, of which the p orbital along the axis of Vzz holds 1.02 electrons, and the two across it 1.46 each on average; Sb3's valence shell holds 1.56 s and 4.02 p electrons, of which the p orbital along the axis of Vzz holds 1.17 electrons, and the two across it 1.42 each on average; Sb4's valence shell holds 1.58 s and 3.97 p electrons, of which the p orbital along the axis of Vzz holds 1.08 electrons, and the two across it 1.45 each on average. These counts move charge from anions to cations, so they compare only between sites with like neighbours, and to about 0.03 electron. In our tests such counts followed large changes of a gradient, but not always those of about 10%. In a few test crystals an s electron was worth about −19 mm/s of shift, and a p electron +1.", "The remaining notes are on the crystal's structure and ground state.", "The ground state's band edges weren't searched for again with spin–orbit coupling, so its gap with that may be too wide."]}, "run_times": {"this_property": ["r²SCAN+rVV10 single point with electric field gradients (42 atoms, 45 k-points): 40 s on 16 vCPUs (AMD EPYC).", "r²SCAN+rVV10 single point (42 atoms, 45 k-points): 89 s on 16 vCPUs (AMD EPYC).", "Together these used 34 vCPU-minutes."]}}